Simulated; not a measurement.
{"series": "The ions of Mn(CO)2X, in the gas", "what_changes": "the ligand X", "about": "These values are gathered from the members' own records, and the series may have further members that aren't given here. A pair of members is compared in the methods that have both. The methods disagree on it if two put it in opposite orders, each by more than any stated margin, and it's otherwise too close to tell if one is within that margin. Signs are counted likewise. A percentage is null where the mean size is within the margin. Agreement between methods doesn't show that they're right.", "quantities": [{"quantity": "the vertical ionisation energy, in eV", "methods_and_checks": ["Single points in PySCF, in a triple-zeta basis with diffuse functions (quadruple zeta for CCSD(T)), on ωB97X-D3(BJ) structures, with a shared spin–orbit shift and, unless the value is vertical, zero-point energy. A member may never have been made. The check that follows covers only the members that are marked as within it. On 24 measured vertical ionisation energies of transition metals' compounds (d⁰ and d¹⁰ halides and oxides, metallocenes and two carbonyls), ωB97M-V is off by a mean of 0.22 eV (2.3%), which passes the limit of 5% that was set beforehand, as do its trends."], "members": [{"member": "Mn(MeCp)(CO)2 (X = MeCp, methylcyclopentadienyl)", "note": "The methods disagree on the spin of Mn(MeCp)(CO)2: the singlet is lower in B2GP-PLYP-D3(BJ), by up to 0.26 eV. The relaxed Mn(MeCp)(CO)2 is taken as the triplet in every method. In the reference determinant of B2GP-PLYP-D3(BJ), Mn(MeCp)(CO)2 is a mixture of spins (⟨S²⟩ is 2.27, against 2.00 for a pure triplet), which makes B2GP-PLYP-D3(BJ) less sure.", "ωB97M-V": 6.77, "PBE0-D3(BJ)": 6.82, "r²SCAN-D4": 7.1, "B2GP-PLYP-D3(BJ)": 7.0}, {"member": "MnH(CO)2 (X = H)", "note": "The methods disagree on the spin of MnH(CO)2: the triplet is lower in r²SCAN-D4 and B2GP-PLYP-D3(BJ), by up to 0.12 eV. The relaxed MnH(CO)2 is taken as the quintet in every method. In the reference determinant of B2GP-PLYP-D3(BJ), MnH(CO)2 is a mixture of spins (⟨S²⟩ is 6.59, against 6.00 for a pure quintet), which makes B2GP-PLYP-D3(BJ) less sure.", "ωB97M-V": 7.19, "PBE0-D3(BJ)": 7.34, "r²SCAN-D4": 7.5, "B2GP-PLYP-D3(BJ)": 6.89, "CCSD(T)": 6.9}, {"member": "MnMe(CO)2 (X = Me)", "note": "In the reference determinant of B2GP-PLYP-D3(BJ), MnMe(CO)2 is a mixture of spins (⟨S²⟩ is 6.60, against 6.00 for a pure quintet), which makes B2GP-PLYP-D3(BJ) less sure.", "ωB97M-V": 6.96, "PBE0-D3(BJ)": 7.08, "r²SCAN-D4": 7.19, "B2GP-PLYP-D3(BJ)": 6.69, "CCSD(T)": 6.71}, {"member": "MnCl(CO)2 (X = Cl)", "note": "In the reference determinant of B2GP-PLYP-D3(BJ), MnCl(CO)2 is a mixture of spins (⟨S²⟩ is 6.59, against 6.00 for a pure quintet), which makes B2GP-PLYP-D3(BJ) less sure.", "ωB97M-V": 7.49, "PBE0-D3(BJ)": 7.66, "r²SCAN-D4": 7.82, "B2GP-PLYP-D3(BJ)": 7.21, "CCSD(T)": 7.23}, {"member": "MnBr(CO)2 (X = Br)", "note": "In the reference determinant of B2GP-PLYP-D3(BJ), MnBr(CO)2 is a mixture of spins (⟨S²⟩ is 6.58, against 6.00 for a pure quintet), which makes B2GP-PLYP-D3(BJ) less sure.", "ωB97M-V": 7.48, "PBE0-D3(BJ)": 7.63, "r²SCAN-D4": 7.78, "B2GP-PLYP-D3(BJ)": 7.2, "CCSD(T)": 7.21}, {"member": "MnI(CO)2 (X = I)", "note": "In the reference determinant of B2GP-PLYP-D3(BJ), MnI(CO)2 is a mixture of spins (⟨S²⟩ is 6.57, against 6.00 for a pure quintet), which makes B2GP-PLYP-D3(BJ) less sure.", "ωB97M-V": 7.45, "PBE0-D3(BJ)": 7.56, "r²SCAN-D4": 7.68, "B2GP-PLYP-D3(BJ)": 7.15, "CCSD(T)": 7.16}], "agreement": {"margin": 0.05, "all methods": {"on_each_member's_sign": {"agree": 6, "disagree": 0}, "on_each_pair's_order": {"agree": 10, "disagree": 2, "too_close_to_tell": 3}}, "PBE0-D3(BJ) against ωB97M-V": {"on_each_member's_sign": {"agree": 6, "disagree": 0}, "on_each_pair's_order": {"agree": 12, "disagree": 0, "too_close_to_tell": 3}, "mean_difference": 0.125, "mean_absolute_difference_as_percent_of_the_mean_size": 1.7, "mean_absolute_difference_in_changes_between_members_as_percent_of_their_mean_size": 13.8}, "r²SCAN-D4 against ωB97M-V": {"on_each_member's_sign": {"agree": 6, "disagree": 0}, "on_each_pair's_order": {"agree": 12, "disagree": 0, "too_close_to_tell": 3}, "mean_difference": 0.288, "mean_absolute_difference_as_percent_of_the_mean_size": 4.0, "mean_absolute_difference_in_changes_between_members_as_percent_of_their_mean_size": 14.9}, "B2GP-PLYP-D3(BJ) against ωB97M-V": {"on_each_member's_sign": {"agree": 6, "disagree": 0}, "on_each_pair's_order": {"agree": 10, "disagree": 2, "too_close_to_tell": 3}, "mean_difference": -0.2, "mean_absolute_difference_as_percent_of_the_mean_size": 3.8, "mean_absolute_difference_in_changes_between_members_as_percent_of_their_mean_size": 50.6}, "CCSD(T) against ωB97M-V": {"on_each_member's_sign": {"agree": 5, "disagree": 0}, "on_each_pair's_order": {"agree": 7, "disagree": 0, "too_close_to_tell": 3}, "mean_difference": -0.272, "mean_absolute_difference_as_percent_of_the_mean_size": 3.7, "mean_absolute_difference_in_changes_between_members_as_percent_of_their_mean_size": 8.1}}}, {"quantity": "the adiabatic ionisation energy, in eV", "methods_and_checks": ["Single points in PySCF, in a triple-zeta basis with diffuse functions (quadruple zeta for CCSD(T)), on ωB97X-D3(BJ) structures, with a shared spin–orbit shift and, unless the value is vertical, zero-point energy. A member may never have been made. Each ion has the lowest form that any start reached. Other isomers weren't searched for, and may lie lower. The check that follows covers only the members that are marked as within it. On 23 measured adiabatic ionisation energies of transition metals' compounds (small oxides, carbonyls, Cp compounds and three monofluorides), ωB97M-V is off by a mean of 0.22 eV (2.9%), which passes the limit of 5% that was set beforehand, as do its trends."], "members": [{"member": "Mn(MeCp)(CO)2 (X = MeCp, methylcyclopentadienyl)", "note": "It's within the check. The methods disagree on the spin of Mn(MeCp)(CO)2: the singlet is lower in B2GP-PLYP-D3(BJ), by up to 0.26 eV. The relaxed Mn(MeCp)(CO)2 is taken as the triplet in every method. In the reference determinant of B2GP-PLYP-D3(BJ), Mn(MeCp)(CO)2 is a mixture of spins (⟨S²⟩ is 2.27, against 2.00 for a pure triplet), which makes B2GP-PLYP-D3(BJ) less sure.", "ωB97M-V": 6.45, "PBE0-D3(BJ)": 6.62, "r²SCAN-D4": 7.01, "B2GP-PLYP-D3(BJ)": 6.85}, {"member": "MnH(CO)2 (X = H)", "note": "The methods disagree on the spin of MnH(CO)2: the triplet is lower in r²SCAN-D4 and B2GP-PLYP-D3(BJ), by up to 0.12 eV. The relaxed MnH(CO)2 is taken as the quintet in every method. In the reference determinant of B2GP-PLYP-D3(BJ), MnH(CO)2 is a mixture of spins (⟨S²⟩ is 6.59, against 6.00 for a pure quintet), which makes B2GP-PLYP-D3(BJ) less sure.", "ωB97M-V": 6.63, "PBE0-D3(BJ)": 6.89, "r²SCAN-D4": 7.23, "B2GP-PLYP-D3(BJ)": 6.35, "CCSD(T)": 6.45}, {"member": "MnMe(CO)2 (X = Me)", "note": "In the reference determinant of B2GP-PLYP-D3(BJ), MnMe(CO)2 is a mixture of spins (⟨S²⟩ is 6.60, against 6.00 for a pure quintet), which makes B2GP-PLYP-D3(BJ) less sure.", "ωB97M-V": 6.39, "PBE0-D3(BJ)": 6.63, "r²SCAN-D4": 6.94, "B2GP-PLYP-D3(BJ)": 6.14, "CCSD(T)": 6.24}, {"member": "MnCl(CO)2 (X = Cl)", "note": "In the reference determinant of B2GP-PLYP-D3(BJ), MnCl(CO)2 is a mixture of spins (⟨S²⟩ is 6.59, against 6.00 for a pure quintet), which makes B2GP-PLYP-D3(BJ) less sure.", "ωB97M-V": 6.92, "PBE0-D3(BJ)": 7.18, "r²SCAN-D4": 7.5, "B2GP-PLYP-D3(BJ)": 6.68, "CCSD(T)": 6.77}, {"member": "MnBr(CO)2 (X = Br)", "note": "In the reference determinant of B2GP-PLYP-D3(BJ), MnBr(CO)2 is a mixture of spins (⟨S²⟩ is 6.58, against 6.00 for a pure quintet), which makes B2GP-PLYP-D3(BJ) less sure.", "ωB97M-V": 6.92, "PBE0-D3(BJ)": 7.17, "r²SCAN-D4": 7.47, "B2GP-PLYP-D3(BJ)": 6.68, "CCSD(T)": 6.77}, {"member": "MnI(CO)2 (X = I)", "note": "In the reference determinant of B2GP-PLYP-D3(BJ), MnI(CO)2 is a mixture of spins (⟨S²⟩ is 6.57, against 6.00 for a pure quintet), which makes B2GP-PLYP-D3(BJ) less sure.", "ωB97M-V": 6.92, "PBE0-D3(BJ)": 7.14, "r²SCAN-D4": 7.43, "B2GP-PLYP-D3(BJ)": 6.67, "CCSD(T)": 6.77}], "agreement": {"margin": 0.05, "all methods": {"on_each_member's_sign": {"agree": 6, "disagree": 0}, "on_each_pair's_order": {"agree": 7, "disagree": 4, "too_close_to_tell": 4}}, "PBE0-D3(BJ) against ωB97M-V": {"on_each_member's_sign": {"agree": 6, "disagree": 0}, "on_each_pair's_order": {"agree": 11, "disagree": 0, "too_close_to_tell": 4}, "mean_difference": 0.233, "mean_absolute_difference_as_percent_of_the_mean_size": 3.5, "mean_absolute_difference_in_changes_between_members_as_percent_of_their_mean_size": 13.3}, "r²SCAN-D4 against ωB97M-V": {"on_each_member's_sign": {"agree": 6, "disagree": 0}, "on_each_pair's_order": {"agree": 12, "disagree": 0, "too_close_to_tell": 3}, "mean_difference": 0.558, "mean_absolute_difference_as_percent_of_the_mean_size": 8.3, "mean_absolute_difference_in_changes_between_members_as_percent_of_their_mean_size": 12.6}, "B2GP-PLYP-D3(BJ) against ωB97M-V": {"on_each_member's_sign": {"agree": 6, "disagree": 0}, "on_each_pair's_order": {"agree": 8, "disagree": 4, "too_close_to_tell": 3}, "mean_difference": -0.143, "mean_absolute_difference_as_percent_of_the_mean_size": 4.1, "mean_absolute_difference_in_changes_between_members_as_percent_of_their_mean_size": 79.1}, "CCSD(T) against ωB97M-V": {"on_each_member's_sign": {"agree": 5, "disagree": 0}, "on_each_pair's_order": {"agree": 7, "disagree": 0, "too_close_to_tell": 3}, "mean_difference": -0.156, "mean_absolute_difference_as_percent_of_the_mean_size": 2.3, "mean_absolute_difference_in_changes_between_members_as_percent_of_their_mean_size": 4.4}}}, {"quantity": "the adiabatic electron affinity, in eV", "methods_and_checks": ["Single points in PySCF, in a triple-zeta basis with diffuse functions (quadruple zeta for CCSD(T)), on ωB97X-D3(BJ) structures, with a shared spin–orbit shift and, unless the value is vertical, zero-point energy. A member may never have been made. Each ion has the lowest form that any start reached. Other isomers weren't searched for, and may lie lower. The check that follows covers only the members that are marked as within it. On 36 measured adiabatic electron affinities of transition metals' compounds (mostly oxides and carbonyls, with only two halides), ωB97M-V is off by a mean of 0.20 eV (9.8%), which passes the limit of 12% that was set beforehand, as do its trends."], "members": [{"member": "Mn(MeCp)(CO)2 (X = MeCp, methylcyclopentadienyl)", "note": "The methods disagree on the spin of Mn(MeCp)(CO)2: the singlet is lower in B2GP-PLYP-D3(BJ), by up to 0.26 eV. The relaxed Mn(MeCp)(CO)2 is taken as the triplet in every method. In the reference determinant of B2GP-PLYP-D3(BJ), Mn(MeCp)(CO)2 is a mixture of spins (⟨S²⟩ is 2.27, against 2.00 for a pure triplet), which makes B2GP-PLYP-D3(BJ) less sure. Its own record has more doubts.", "ωB97M-V": 1.17, "PBE0-D3(BJ)": 1.28, "r²SCAN-D4": 1.57, "B2GP-PLYP-D3(BJ)": 0.93}, {"member": "MnH(CO)2 (X = H)", "note": "The methods disagree on the spin of MnH(CO)2: the triplet is lower in r²SCAN-D4 and B2GP-PLYP-D3(BJ), by up to 0.12 eV. The relaxed MnH(CO)2 is taken as the quintet in every method. In the reference determinant of B2GP-PLYP-D3(BJ), MnH(CO)2 is a mixture of spins (⟨S²⟩ is 6.59, against 6.00 for a pure quintet), which makes B2GP-PLYP-D3(BJ) less sure. Its own record has more doubts.", "ωB97M-V": 1.24, "PBE0-D3(BJ)": 1.44, "r²SCAN-D4": 1.75, "B2GP-PLYP-D3(BJ)": 1.21, "CCSD(T)": 1.4}, {"member": "MnMe(CO)2 (X = Me)", "note": "In the reference determinant of B2GP-PLYP-D3(BJ), MnMe(CO)2 is a mixture of spins (⟨S²⟩ is 6.60, against 6.00 for a pure quintet), which makes B2GP-PLYP-D3(BJ) less sure. In ωB97M-V, MnMe(CO)2⁻ is a mixture of spins (⟨S²⟩ is 4.56, against 3.75 for a pure quartet), and no energy is corrected for that.", "ωB97M-V": 1.2, "PBE0-D3(BJ)": 1.37, "r²SCAN-D4": 1.64, "B2GP-PLYP-D3(BJ)": 1.16, "CCSD(T)": 1.35}, {"member": "MnCl(CO)2 (X = Cl)", "note": "The methods disagree on the spin of MnCl(CO)2⁻: the doublet is lower in r²SCAN-D4 and B2GP-PLYP-D3(BJ), by up to 0.12 eV. The relaxed MnCl(CO)2⁻ is taken as the quartet in every method. In the reference determinant of B2GP-PLYP-D3(BJ), MnCl(CO)2 is a mixture of spins (⟨S²⟩ is 6.59, against 6.00 for a pure quintet), which makes B2GP-PLYP-D3(BJ) less sure. Its own record has more doubts.", "ωB97M-V": 1.57, "PBE0-D3(BJ)": 1.76, "r²SCAN-D4": 2.06, "B2GP-PLYP-D3(BJ)": 1.54, "CCSD(T)": 1.73}, {"member": "MnBr(CO)2 (X = Br)", "note": "The methods disagree on the spin of MnBr(CO)2⁻: the doublet is lower in r²SCAN-D4, by up to 0.06 eV. The relaxed MnBr(CO)2⁻ is taken as the quartet in every method. In the reference determinant of B2GP-PLYP-D3(BJ), MnBr(CO)2 is a mixture of spins (⟨S²⟩ is 6.58, against 6.00 for a pure quintet), which makes B2GP-PLYP-D3(BJ) less sure. Its own record has more doubts.", "ωB97M-V": 1.62, "PBE0-D3(BJ)": 1.81, "r²SCAN-D4": 2.1, "B2GP-PLYP-D3(BJ)": 1.58, "CCSD(T)": 1.78}, {"member": "MnI(CO)2 (X = I)", "note": "In the reference determinant of B2GP-PLYP-D3(BJ), MnI(CO)2 is a mixture of spins (⟨S²⟩ is 6.57, against 6.00 for a pure quintet), which makes B2GP-PLYP-D3(BJ) less sure. In ωB97M-V, MnI(CO)2⁻ is a mixture of spins (⟨S²⟩ is 4.46, against 3.75 for a pure quartet), and no energy is corrected for that.", "ωB97M-V": 1.69, "PBE0-D3(BJ)": 1.88, "r²SCAN-D4": 2.18, "B2GP-PLYP-D3(BJ)": 1.64, "CCSD(T)": 1.85}], "agreement": {"margin": 0.05, "all methods": {"on_each_member's_sign": {"agree": 6, "disagree": 0}, "on_each_pair's_order": {"agree": 12, "disagree": 0, "too_close_to_tell": 3}}, "PBE0-D3(BJ) against ωB97M-V": {"on_each_member's_sign": {"agree": 6, "disagree": 0}, "on_each_pair's_order": {"agree": 12, "disagree": 0, "too_close_to_tell": 3}, "mean_difference": 0.175, "mean_absolute_difference_as_percent_of_the_mean_size": 12.4, "mean_absolute_difference_in_changes_between_members_as_percent_of_their_mean_size": 12.2}, "r²SCAN-D4 against ωB97M-V": {"on_each_member's_sign": {"agree": 6, "disagree": 0}, "on_each_pair's_order": {"agree": 12, "disagree": 0, "too_close_to_tell": 3}, "mean_difference": 0.468, "mean_absolute_difference_as_percent_of_the_mean_size": 33.1, "mean_absolute_difference_in_changes_between_members_as_percent_of_their_mean_size": 16.9}, "B2GP-PLYP-D3(BJ) against ωB97M-V": {"on_each_member's_sign": {"agree": 6, "disagree": 0}, "on_each_pair's_order": {"agree": 12, "disagree": 0, "too_close_to_tell": 3}, "mean_difference": -0.0717, "mean_absolute_difference_as_percent_of_the_mean_size": 5.1, "mean_absolute_difference_in_changes_between_members_as_percent_of_their_mean_size": 26.5}, "CCSD(T) against ωB97M-V": {"on_each_member's_sign": {"agree": 5, "disagree": 0}, "on_each_pair's_order": {"agree": 8, "disagree": 0, "too_close_to_tell": 2}, "mean_difference": 0.158, "mean_absolute_difference_as_percent_of_the_mean_size": 10.8, "mean_absolute_difference_in_changes_between_members_as_percent_of_their_mean_size": 1.5}}}, {"quantity": "the peak of the total cross section for ionisation by electrons, in Å²", "methods_and_checks": ["The binary-encounter-Bethe (BEB) model, on PySCF's Hartree–Fock orbitals with its threshold moved to DFT's ionisation energy, or on G₀W₀'s levels from ωB97X-D3(BJ). Both have core potentials beyond Ne. On 1 measured peak cross section of a transition metal's compound, BEB on Hartree–Fock's levels is off by 0.30 Å² (2.0%), but that is too few to judge."], "members": [{"member": "Mn(MeCp)(CO)2 (X = MeCp, methylcyclopentadienyl)", "note": "The methods disagree on the spin of Mn(MeCp)(CO)2: the singlet is lower in B2GP-PLYP-D3(BJ), by up to 0.26 eV. The relaxed Mn(MeCp)(CO)2 is taken as the triplet in every method. In the reference determinant of B2GP-PLYP-D3(BJ), Mn(MeCp)(CO)2 is a mixture of spins (⟨S²⟩ is 2.27, against 2.00 for a pure triplet), which makes B2GP-PLYP-D3(BJ) less sure.", "BEB on Hartree–Fock's levels": 21.1, "BEB on G₀W₀'s levels": 25.1}, {"member": "MnH(CO)2 (X = H)", "note": "The methods disagree on the spin of MnH(CO)2: the triplet is lower in r²SCAN-D4 and B2GP-PLYP-D3(BJ), by up to 0.12 eV. The relaxed MnH(CO)2 is taken as the quintet in every method. In the reference determinant of B2GP-PLYP-D3(BJ), MnH(CO)2 is a mixture of spins (⟨S²⟩ is 6.59, against 6.00 for a pure quintet), which makes B2GP-PLYP-D3(BJ) less sure.", "BEB on Hartree–Fock's levels": 8.7, "BEB on G₀W₀'s levels": 10.6}, {"member": "MnMe(CO)2 (X = Me)", "note": "In the reference determinant of B2GP-PLYP-D3(BJ), MnMe(CO)2 is a mixture of spins (⟨S²⟩ is 6.60, against 6.00 for a pure quintet), which makes B2GP-PLYP-D3(BJ) less sure.", "BEB on Hartree–Fock's levels": 11.4, "BEB on G₀W₀'s levels": 13.8}, {"member": "MnCl(CO)2 (X = Cl)", "note": "In the reference determinant of B2GP-PLYP-D3(BJ), MnCl(CO)2 is a mixture of spins (⟨S²⟩ is 6.59, against 6.00 for a pure quintet), which makes B2GP-PLYP-D3(BJ) less sure.", "BEB on Hartree–Fock's levels": 11.1, "BEB on G₀W₀'s levels": 13.3}, {"member": "MnBr(CO)2 (X = Br)", "note": "In the reference determinant of B2GP-PLYP-D3(BJ), MnBr(CO)2 is a mixture of spins (⟨S²⟩ is 6.58, against 6.00 for a pure quintet), which makes B2GP-PLYP-D3(BJ) less sure.", "BEB on Hartree–Fock's levels": 11.9, "BEB on G₀W₀'s levels": 14.1}, {"member": "MnI(CO)2 (X = I)", "note": "In the reference determinant of B2GP-PLYP-D3(BJ), MnI(CO)2 is a mixture of spins (⟨S²⟩ is 6.57, against 6.00 for a pure quintet), which makes B2GP-PLYP-D3(BJ) less sure.", "BEB on Hartree–Fock's levels": 13.1, "BEB on G₀W₀'s levels": 15.3}], "agreement": {"BEB on G₀W₀'s levels against BEB on Hartree–Fock's levels": {"on_each_member's_sign": {"agree": 6, "disagree": 0}, "on_each_pair's_order": {"agree": 15, "disagree": 0}, "mean_difference": 2.48, "mean_absolute_difference_as_percent_of_the_mean_size": 19.3, "mean_absolute_difference_in_changes_between_members_as_percent_of_their_mean_size": 16.2}}}, {"quantity": "the mean static electronic polarisability, in Å³", "methods_and_checks": ["ωB97M-V without its VV10 term, in PySCF, with all electrons in x2c-TZVPPall and diffuse functions. The polarisability is the electronic part alone, from the dipole in small static fields. The check that follows covers only the members that are marked as within it. On 16 measured polarisabilities (of hydrides, halides, three metallocenes and OsO4), ωB97M-V is off by a mean of 0.31 Å³ (3.6%), which passes the limit of 6% that was set beforehand, as do its trends."], "members": [{"member": "Mn(MeCp)(CO)2 (X = MeCp, methylcyclopentadienyl)", "note": "The methods disagree on the spin of Mn(MeCp)(CO)2: the singlet is lower in B2GP-PLYP-D3(BJ), by up to 0.26 eV. The relaxed Mn(MeCp)(CO)2 is taken as the triplet in every method. In the reference determinant of B2GP-PLYP-D3(BJ), Mn(MeCp)(CO)2 is a mixture of spins (⟨S²⟩ is 2.27, against 2.00 for a pure triplet), which makes B2GP-PLYP-D3(BJ) less sure.", "ωB97M-V": 19.0}, {"member": "MnH(CO)2 (X = H)", "note": "The methods disagree on the spin of MnH(CO)2: the triplet is lower in r²SCAN-D4 and B2GP-PLYP-D3(BJ), by up to 0.12 eV. The relaxed MnH(CO)2 is taken as the quintet in every method. In the reference determinant of B2GP-PLYP-D3(BJ), MnH(CO)2 is a mixture of spins (⟨S²⟩ is 6.59, against 6.00 for a pure quintet), which makes B2GP-PLYP-D3(BJ) less sure.", "ωB97M-V": 11.9}, {"member": "MnMe(CO)2 (X = Me)", "note": "In the reference determinant of B2GP-PLYP-D3(BJ), MnMe(CO)2 is a mixture of spins (⟨S²⟩ is 6.60, against 6.00 for a pure quintet), which makes B2GP-PLYP-D3(BJ) less sure.", "ωB97M-V": 13.5}, {"member": "MnCl(CO)2 (X = Cl)", "note": "In the reference determinant of B2GP-PLYP-D3(BJ), MnCl(CO)2 is a mixture of spins (⟨S²⟩ is 6.59, against 6.00 for a pure quintet), which makes B2GP-PLYP-D3(BJ) less sure.", "ωB97M-V": 12.8}, {"member": "MnBr(CO)2 (X = Br)", "note": "In the reference determinant of B2GP-PLYP-D3(BJ), MnBr(CO)2 is a mixture of spins (⟨S²⟩ is 6.58, against 6.00 for a pure quintet), which makes B2GP-PLYP-D3(BJ) less sure.", "ωB97M-V": 14.0}, {"member": "MnI(CO)2 (X = I)", "note": "In the reference determinant of B2GP-PLYP-D3(BJ), MnI(CO)2 is a mixture of spins (⟨S²⟩ is 6.57, against 6.00 for a pure quintet), which makes B2GP-PLYP-D3(BJ) less sure.", "ωB97M-V": 16.1}]}]}